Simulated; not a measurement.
{"series": "the Ti 2p line of Ti that is bonded to four N and two O at an interface, from that of the TiN electrode there, by the stack", "what_changes": "the stack, and the atom's own place and strain", "about": "These values are gathered from the members' own records, and the series may have further members that aren't given here. A pair of members is compared in the methods that have both. The methods disagree on it if two put it in opposite orders, each by more than any stated margin, and it's otherwise too close to tell if one is within that margin. Signs are counted likewise. A percentage is null where the mean size is within the margin. Agreement between methods doesn't show that they're right.", "quantities": [{"quantity": "its shift, in eV", "methods_and_checks": ["XPS binding energies by ΔSCF in VASP 6.6.1, with plane waves to 420 eV and PAW potentials, in the meta-GGA r²SCAN, the meta-GGA LAK and the GGA PBEsol, each self-consistent. A binding energy is the total energy with one core electron taken from one atom, less the ground state's, with the atoms held. The valence electrons relax about the hole. The hole is spherical and has no spin, and the other core electrons are frozen, so there are no multiplets, spin–orbit splittings, satellites or widths. The structures were relaxed beforehand in our DFT code's r²SCAN. The runs have the one k-point (¼, ¼, 0), 0.2 eV of Gaussian smearing and no spin. The electron goes to the Fermi level, so the cell stays neutral. The hole's periodic images are removed by this study's own model of a Gaussian charge between grounded plates, with the oxide's calculated optical permittivity. The metal's electrons screen the hole, partly on its own atom, whose gain is counted in the bands within about 1 eV of the Fermi level. Holes are made only in the metal and within about 5.5 Å of it, since in so small a cell a further one and its images can pull the oxide's conduction band down to the Fermi level. Each binding energy is calculated as a difference from the same line in a gas, and put on an absolute scale by the measured Ti 2p₃/₂ at 465.4 eV in TiCl₄ (as given in Kahk, Faraday Discuss., 236, 364, 2022). A shift uses no measured value. Against measurements, this study's HSE06 values (r²SCAN's at metals) were off on average by 0.32 eV (28.4%) in 55 shifts of atoms at interfaces or defects (with the right sign in 50 of the 51 of 0.3 eV or more), 0.33 eV (12.1%) in 16 shifts between layers (with the right sign in 16 of the 16 of 0.3 eV or more) and 0.42 eV (42% of a typical shift of 1 eV) in 38 lines counted from another element's or from a metal's Fermi level. Our marks are 25% with nine right signs in ten for each of the first two groups, and 0.5 eV for the third. By those, the first misses. Without GeO₂'s values, whose miss led us to change Ge's PAW file, the first group was 0.29 eV (26.6%) off, and the first misses. 49 more measured values have no calculated one. A measured peak's assignment to a bonding is itself often inferred, and some were measured on another shell, as Ga's and Ge's 3d. As a test of the frozen core, HSE06's shifts between gas molecules were set against all-electron ΔSCF in PySCF: Ti 2p was, in one shift, 0.29 eV (7%) too large. Each value is one atom's, in one small model, and atoms of one bonding differ by a few tenths of an eV in a glass. The core is frozen but for the hole."], "members": [{"member": "Ti19 in a stack of amorphous HfO₂ between TiN(001) electrodes with 5.2 more O per nm², 0.6 Å outside the electrode's outer plane at interface 2", "note": "In r²SCAN this glass's bands lie about 0.3 eV higher in its middle than near its faces, which a charged defect feels. ", "r²SCAN": 1.2, "LAK": 1.25, "PBEsol": 1.03}, {"member": "Ti26 in a stack of amorphous ZrO₂ between TiN(001) electrodes with 5.2 more O per nm², 0.6 Å outside the electrode's outer plane at interface 2", "r²SCAN": 1.23, "LAK": 1.28, "PBEsol": 1.07}], "agreement": {"margin": 0.1, "all methods": {"on_each_member's_sign": {"agree": 2, "disagree": 0}, "on_each_pair's_order": {"agree": 0, "disagree": 0, "too_close_to_tell": 1}}, "LAK against r²SCAN": {"on_each_member's_sign": {"agree": 2, "disagree": 0}, "on_each_pair's_order": {"agree": 0, "disagree": 0, "too_close_to_tell": 1}, "mean_difference": 0.05, "mean_absolute_difference_as_percent_of_the_mean_size": 4.1, "mean_absolute_difference_in_changes_between_members_as_percent_of_their_mean_size": null}, "PBEsol against r²SCAN": {"on_each_member's_sign": {"agree": 2, "disagree": 0}, "on_each_pair's_order": {"agree": 0, "disagree": 0, "too_close_to_tell": 1}, "mean_difference": -0.165, "mean_absolute_difference_as_percent_of_the_mean_size": 13.6, "mean_absolute_difference_in_changes_between_members_as_percent_of_their_mean_size": null}}}]}